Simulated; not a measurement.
{"formula": "SrCuAs", "space_group": "P6_3/mmc", "property": "point defect", "of": {"defect": "Cu on Sr's site"}, "method": {"name": "HSE06 supercell at one k-point, with the atoms held where r²SCAN left them after a search in PBEsol, and corrected for its size", "program": "VASP 6.6.1, with our DFT code for the band gap and the permittivities, and pydefect 0.10.1 for the correction", "known_error": "This sort of defect wasn't checked systematically, but donors' levels deeper than 0.1 eV were 0.3 eV from measured ones on average, and anion vacancies' 0.5 eV."}, "notes": ["Charges from +1 to −3 were calculated, in a supercell of 48 atoms whose images lie 11.2 Å apart. There, at one mean-value k-point, away from Γ, VASP relaxed 17 defect structures with PBEsol, and then, with r²SCAN, the best at each charge that the defect held. A relaxation stops, often at its first step in the second functional, once it is predicted to gain under 4 meV more in the first or 8 meV in the second, and that gain is counted. One that runs out of steps may have up to 50 meV left. The size correction (after Kumagai and Oba) uses a static permittivity of 16.5 to 19.2 by axis.", "Where Cu has a partly filled d or f shell, its levels are less sure, since its structures and spins come from semilocal functionals, and a hybrid too can misplace such a shell.", "A shallow level's depth isn't the hybrid's own, since the model takes its mass and permittivity from the study in r²SCAN."], "caution": "Some of these results are doubtful; see the notes after them.", "structure": {"cell": {"a": 4.248, "c": 8.566}, "sites": [["Sr", "2a", 0, 0, 0], ["Cu", "2c", "1/3", "2/3", 0.25], ["As", "2d", "1/3", "2/3", 0.75]], "relaxed_in": "r²SCAN", "starting_structure": "a calculated one from the Materials Project"}, "values": {"host_band_gap_eV": 0.54, "stable_charges": [0, -1], "transition_levels": [{"charges": "0/-1", "above_valence_band_eV": 0.0, "below_conduction_band_eV": 0.54, "kind": "shallow acceptor"}]}, "ground_state": {"method": "r²SCAN", "program": "our DFT code", "energy_above_hull_meV_per_atom": 0, "magnetic_order": "none"}, "notes_on_the_results": {"notes": ["VASP then ran HSE06 on two of the defect's structures and on the perfect cell, with the atoms held. Those are the states that were stable in r²SCAN or might become so, with any other spin that lay lowest in PBEsol but that neither of the two could hold, and the hybrid hasn't tested any other charge. The valence-band top is the perfect cell's highest level, moved by r²SCAN's step from its k-point to the true top, and the gap of 0.5 eV is HSE06's by our DFT code.", "As the Fermi level rises through the gap, the defect's charge goes from 0 to −1. (0/−1) is shallow: no deeper state of its hole was found, and a hydrogen-like model with a calculated band mass of 0.22 free-electron masses binds it by under 0.01 eV. No positive state was found to be stable in the gap.", "Counting from the valence-band top, the study from r²SCAN's energies, in the same gap, has (0/−1) shallow, under 0.01 eV from the valence-band top by a hydrogen-like model.", "At a charge of −1, it has 2 As at 2.46 Å, 2 Cu at 2.53 Å and 5 Sr at 3.00 to 4.47 Å, where Sr had 6 Cu at 3.26 Å, 6 As at 3.26 Å and 8 Sr at 4.25 to 4.28 Å (of which 3 Sr are now 5.00 to 5.53 Å away, 4 Cu are now 3.48 to 4.25 Å away and 4 As are now 3.55 to 4.36 Å away), and lies 1.4 Å off the site.", "In HSE06 some of the charge is in a band at a charge of 0, so that state is left out.", "These further numbers aren't settled. A state at a charge of 0 isn't counted, since some of the charge is in a band. If it is counted, then by HSE06's own states, at 0 and −1, (0/−1) lies 0.19 eV inside the valence band. The energy of so spread a hole depends on the cell. At its one k-point, the perfect crystal's highest filled level lies 0.48 eV below the valence-band top, and the hole gains up to 0.12 eV by exchange with itself.", "With so narrow a gap in r²SCAN the bands are far from parabolic, so the band mass is rough, and so is a shallow level's depth. Only the nearest neighbours are listed, so longer bonds may be left out.", "The remaining notes are on the crystal's structure and ground state.", "In r²SCAN, a gap as narrow as this crystal's is often half the real one, or less."]}, "run_times": {"this_property": ["Our DFT code, r²SCAN single point (6 atoms, 81 k-points): 6 s on 4 vCPUs (AMD EPYC).", "Our DFT code, HSE06 single point with band energies, 2 runs (6 atoms, 196 k-points): 44 s (bands at 3 k-points) and 57 s (bands at 1 k-point) on 16 vCPUs (AMD EPYC).", "Our DFT code, r²SCAN single point with band energies (6 atoms, 196 k-points, bands at 4 k-points): 8 s on 4 vCPUs (AMD EPYC).", "Our DFT code, r²SCAN DFPT Γ-point phonons, permittivity and Born charges with their ground state (6 atoms, 405 k-points, further k-points of its own for the field's response): 66 s on 16 vCPUs (AMD EPYC).", "pydefect, finite-size charge corrections, 16 runs: 2 s each on 4 vCPUs, summing to 32 s.", "Its runs, timed or not, include those on the perfect crystal, and the semilocal search for the defect's structures."]}}